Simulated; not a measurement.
{"formula": "B4C", "space_group": "Cm", "property": "relaxed structure and ground state", "method": {"name": "HSEsol", "program": "dft", "in_general": "The crystal is relaxed with density functional theory in a plane-wave PAW code, using HSEsol, a hybrid of PBEsol with a quarter of exact exchange at short range, with spin. DFT starts from a learned potential's guess (PET-MAD or PET-OMat) where that lies near the starting structure, and from the starting structure too where the guess goes far. A few collinear magnetic orders are tried wherever a moment survives, and the relaxation keeps the starting symmetry unless such an order lowers it. All this is at 0 K, for perfectly ordered crystals, without zero-point energy, spin–orbit coupling, a Hubbard U or long-range dispersion forces. Here r²SCAN relaxes each crystal first and searches its magnetic orders. HSEsol then relaxes it again on a coarser k-mesh, and its energy is corrected to the usual mesh by the change that r²SCAN shows between the two. In HSE06, where we tested it, that leaves an error of about 2 meV per atom in an insulator, and up to 20 in a metal. Where both functionals give a crystal no moments and a gap of over 0.15 eV, and r²SCAN shows that the coarser mesh displaces its structure, that is corrected in the same way.", "caveats": ["HSEsol keeps HSE06's screening length, which HSE06's authors chose partly by its agreement with 13 solids' measured band gaps, and this crystal may have been among them.", "Real boron carbide has mostly B₁₁C icosahedra and C–B–C chains, and is rhombohedral because the C takes different places in different icosahedra. In this ordered monoclinic model it always takes the same."]}, "values": {"volume_Å3_per_atom": 7.09, "density_g_per_cm3": 2.59, "formation_energy_eV_per_atom": -0.123, "band_gap_eV": 3.76, "least_direct_gap_eV": 4.08, "magnetic_order": "none"}, "structure": {"cell": {"a": 8.707, "b": 5.563, "c": 5.012, "beta": 118.77}, "sites": [["B", "2a", 0, 0, 0], ["B", "2a", 0.185, 0, 0.6578], ["B", "2a", 0.383, 0, 0.6314], ["B", "2a", 0.6937, 0, 0.8079], ["B", "4b", 0.0246, 0.1624, 0.3245], ["B", "4b", 0.1325, 0.2566, 0.1182], ["B", "4b", 0.2506, 0.2543, 0.5143], ["B", "4b", 0.356, 0.1608, 0.3035], ["C", "2a", 0.1962, 0, 0.9954], ["C", "2a", 0.5721, 0, 0.9235], ["C", "2a", 0.8181, 0, 0.7004]], "relaxed_in": "HSEsol", "starting_structure": "a calculated one from the Materials Project", "before_relaxation": {"space_group": "Cm", "cell": {"a": 8.755, "b": 5.594, "c": 5.046, "beta": 118.8}, "sites": [["B", "2a", 0, 0, 0], ["B", "2a", 0.1852, 0, 0.6566], ["B", "2a", 0.3833, 0, 0.631], ["B", "2a", 0.6939, 0, 0.8082], ["B", "4b", 0.0248, 0.1625, 0.3239], ["B", "4b", 0.1327, 0.2569, 0.1184], ["B", "4b", 0.2509, 0.2544, 0.5141], ["B", "4b", 0.3566, 0.161, 0.3039], ["C", "2a", 0.1964, 0, 0.9943], ["C", "2a", 0.5729, 0, 0.9228], ["C", "2a", 0.8176, 0, 0.7012]]}}, "notes_on_the_results": {"notes": ["Relaxed B₄C: space group Cm, 15 atoms in the primitive cell, 7.09 Å³ per atom, 2.59 g/cm³", "Neighbours: B1 and B6 have 2 C at 1.57 to 1.75 Å and 4 B at 1.74 to 1.79 Å. B2, B3 and B7 have 1 C at 1.59 to 1.65 Å and 5 B at 1.74 to 1.82 Å. B4 has 2 C at 1.42 and 1.43 Å (179° apart). B5 has 6 B at 1.73 to 1.82 Å. B8 has 5 B (1 at 1.73, 2 at 1.78 and 2 at 1.79 Å) and 1 C at 1.75 Å. C1 has 6 B (1 at 1.65, 1 at 1.72 and 4 at 1.75 Å). C2 and C3 have 4 B at 1.42 to 1.60 Å.", "Formation energy: −0.123 eV per atom, from α-rhombohedral B (space group R-3m) and graphite (space group P6_3/mmc).", "Magnetism: no moments.", "r²SCAN had relaxed the crystal to 7.22 Å³ per atom.", "Band gap (HSEsol): 3.76 eV, indirect, from the zone-boundary point k = (1, 0, 0) to the zone-boundary point k = (0.5, 0.5, 0). The least direct gap is 4.08 eV, at the zone-boundary point k = (1, 0, 0). On this structure r²SCAN's gap is 3.21 eV, from the zone-boundary point k = (1, 0, 0) to the zone-boundary point k = (0, 0, 0.5), and its least direct gap is 3.47 eV. Here k is in the reciprocal axes of the conventional cell."]}, "run_times": {"this_calculation": ["The learned potential PET-MAD, first guess at the structure, which DFT may not use (15 atoms): 10 s on 4 vCPUs (AMD EPYC).", "r²SCAN single point, 2 runs (15 atoms): 2 s (3×3×3 k-mesh) and 24 s (80 k-points, spin-polarised) on 4 vCPUs (Intel Xeon).", "r²SCAN single point, 2 runs (15 atoms, 392 k-points): 4 to 22 s each on 16 vCPUs (Intel Xeon).", "r²SCAN relaxation (15 atoms, 80 k-points, 6 steps): 49 s on 4 vCPUs (Intel Xeon).", "HSEsol relaxation (15 atoms, 3×3×3 k-mesh, 5 steps): 25 s on 16 vCPUs (Intel Xeon).", "r²SCAN single point with band energies (15 atoms, 80 k-points, bands at 151 k-points): 5 s on 16 vCPUs (AMD EPYC).", "r²SCAN single point with band energies (15 atoms, 80 k-points, bands at 22 k-points): 5 s on 4 vCPUs (Intel Xeon).", "HSEsol single point with band energies (15 atoms, 60 k-points, bands at 4 k-points): 48 s on 16 vCPUs (Intel Xeon).", "Together these used 34 vCPU-minutes."]}}